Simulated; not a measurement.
{"material": "amorphous SiO₂/largely crystalline HfO₂ with an oxide layer of 75% Zr and 25% Pm", "family": "dipole layers between amorphous silica and largely crystalline hafnia", "design": {"dopant": "Zr", "codopant": "Pm", "share": 25}, "added_cations_1e14_per_cm2": {"Pm": 1.81, "Zr": 5.44}, "method": "Learned potentials made this structure. NEP89 quenched the two films, and PET-MAD relaxed them, and then, with every mass set to 25 u, melted the middle of the stack at 5000 K, held it at 3200 K for 4.5 ps, cooled it to 1400 K in 9 ps and then to 100 K, and relaxed it. r²SCAN in our DFT code at 500 eV (PAW, Γ point, dipole correction) then relaxed it for up to 12 steps, towards 0.12 eV/Å. Atoms tagged 0 stayed where the potentials put them, and those tagged 2 moved as one body. The undoped stacks' and crystalline oxides' values were calculated beforehand in our DFT code, with the same PAW files. A threshold shift is the vacuum step of a blank, which is the same stack with a layer of HfO₂, less this stack's. The learned potential is poor for open 4f shells, so it melted La in place of Pm, and only the DFT relaxation tells the two apart. There Pm is trivalent, with its 4f electrons held in the core, so their levels are left out of the gap.", "check_against_measurements": {"summary": "This method missed its check against measured shifts twice. At first, against the stack with no layer, only three of La, Al, Y, Mg and Sc had the right sign, where four were asked. The blank was brought in after that, and Ti, Ta, Sr and three lanthanides were tried, the last with Y standing in for them in the melt. Differences between layers were then 0.32 V off (root mean square), where 0.25 was allowed and predicting no change gives 0.44. Against the blank, ten of the 11 shifts were too negative, and two of the three measured as positive weren't reproduced. The most negative shift was about twice the largest reported for it, and for the four new elements with negative measured shifts, differences were no better than predicting none. So the check supports a large change's direction, and not its size. Most measured doses are unknown, and two values are inferred from abstracts. The other elements, and the gap, thickness and energy, are unchecked.", "properties": {"threshold shift": {"bar": "missed, with differences between layers 0.32 V off, where 0.25 was allowed and predicting no change gives 0.44, and two of three measured positive shifts not reproduced", "least_change_taken_as_resolved": "0.75 V"}}}, "limits": "There is no silicon channel, gate metal or fixed charge, and the layer was put at the interface by hand. The potentials have no explicit long-range electrostatics. PET-MAD's energies favour large dipoles more than r²SCAN's do, so it probably exaggerates differences between layers. The slab's free faces can set its gap. The melt's height is fixed by an assumed volume for each oxide, which the added thickness mostly repeats.", "caution": "Some of these results are doubtful; see the notes after them.", "zero_of_the_shifts": "The blank only adds HfO₂ to HfO₂, which should shift nothing, yet its vacuum step lies 0.26 ± 0.05 V from that of the stack with no layer, for an unknown cause. So the zero of these shifts is unsure by about that much, and those from the blank were mostly more negative than the measured ones. This layer's mean shift is negative from the blank and positive from the stack with no layer, so the calculation doesn't show which way it moves a threshold.", "cells": 126, "threshold_shift_V": {"mean": -0.224, "standard_error": 0.069}, "added_thickness_angstrom": {"mean": 2.626, "standard_error": 0.023}, "slab_gap_r2SCAN_plus_HSE06_opening_eV": {"mean": 5.012, "standard_error": 0.041}, "energy_per_cation_from_crystalline_oxide_eV": {"mean": 0.169, "standard_error": 0.03}, "single_cells_shifts_V": [1.28, 0.14, 0.06, -2.63, -0.15, 0.59, 0.7, -0.96, 0.06, -0.68, 0.05, -0.5, -0.37, -0.77, 0.52, -0.61, -2.23, -0.51, 0.46, -0.71, 0.39, 0.59, 0.4, 0.04, -0.73, 0.15, -0.64, 0.23, 0.13, 0.24, 0.1, -0.79, -0.1, -0.22, 0.88, -0.13, -1.04, -0.67, -0.3, 0.09, 0.18, 0.37, 0.79, 1.95, -1.35, 0.29, 0.23, 1.37, -0.29, 0.41, -0.73, -0.57, -0.16, -0.11, 1.3, -0.01, -1.21, -0.47, -0.72, -0.91, 0.04, 0.96, -0.96, 0.79, 0.12, 0.74, -0.6, -0.33, -0.07, -0.34, -0.8, 1.45, -0.39, -1.11, -0.27, -0.26, -0.07, -0.72, -1.85, -0.93, -1.1, 0.97, -0.49, -1.82, -0.68, -1.27, -0.56, -0.9, 0.17, -0.51, -0.09, 0.65, -0.22, -0.38, 0.15, -1.31, -1.08, 0.37, -0.75, -0.22, -1.19, -0.2, 1.59, 1.08, -1.44, -1.13, -0.75, -1.13, -0.92, -1.04, -0.7, -0.16, -0.76, -0.08, 0.35, -0.67, 0.18, -0.84, -0.14, 1.17, 0.55, 0.22, -0.8, -0.38, 0.42, -0.41], "report": "Means over 126 cells, each ± its standard error. Learned potentials melted, quenched and relaxed them, and r²SCAN relaxed their middles further.\nLeft out: 1 because the gap was under 0.2 eV; 1 because an atom of the melt reached an outer face.\nThreshold shift from the blank: −0.22 ± 0.07 V. Single cells scatter by 0.77 V, with quartiles of −0.73, −0.22 and +0.23 V.\nThat is a dipole of −0.08 ± 0.03 D for each added cation, counted positive where the hafnia's side is positive.\nFrom the stack with no layer, the shift would be +0.04 ± 0.07 V. The check against measurements didn't settle which zero is better. The two zeros give opposite signs here.\nFormal ionic charges on the same atoms, with no electronic screening, would give −0.15 ± 0.32 V from the blank.\nIn 4 of the cells, HSE06 at fixed atoms moves the shift by −0.01 ± 0.04 V. That isn't included.\nNo measured shift was compared for Pm.\nNo measured shift was compared for Zr.\nPm: effective coordination number 5.2, with Pm–O bonds of 2.36 Å. Of its oxygens, 42% also bind Si and 48% Hf. Its depths have a standard deviation of 1.6 Å.\nZr: effective coordination number 5.2, with Zr–O bonds of 2.08 Å. Of its oxygens, 35% also bind Si and 57% Hf. Its depths have a standard deviation of 1.7 Å.\nAgainst the stack with no layer, Si–O–Si bridges change by −2.0 ± 0.2 a cell, and oxygens on just one Si by +4.2 ± 0.4. Against the blank, whose HfO₂ itself opens about two bridges, they change by −0.0 ± 0.2 and +0.1 ± 0.4.\nThickness added to the stack with no layer: +2.63 ± 0.02 Å. The melt was held 2.72 Å taller, by an assumed 37.4 Å³ for each added cation with its oxygen, so this thickness mostly repeats an input.\nGap of the whole slab: 5.01 ± 0.04 eV, against 5.10 in the blank. It is r²SCAN's mean of 3.97 eV, plus the 1.04 eV that HSE06 adds in 4 of the cells.\nIn r²SCAN the highest filled state lies 95% on O, with 26% in the two unmelted outer layers. In r²SCAN the lowest empty state lies 40% on O, 32% on Hf, 24% on Zr, with 39% in the two unmelted outer layers. A state's shares are as our DFT code divides it among the atoms, and another division would give other shares.\nEnergy to take in a cation from Pm₂O₃ (space group 206, relaxed in r²SCAN in VASP) and ZrO₂ (space group 14, relaxed in r²SCAN in VASP): +0.17 ± 0.03 eV. It includes what the fast quench leaves in the glass.\nThe learned potential is poor for open 4f shells, so it melted La in place of Pm, and only the DFT relaxation tells the two apart. There Pm is trivalent, with its 4f electrons held in the core, so their levels are left out of the gap.\nr²SCAN's root mean square force on the melted atoms was 0.25 eV/Å before it relaxed them. The largest force left in a cell has a median of 0.10 eV/Å, and is at most 1.81.", "notes_on_the_results": {"known_limit": "Where our DFT code holds a lanthanide's 4f shell in the core, it uses pslibrary's PAW files with an added f projector. That projector was set by agreement with VASP, so a repeat in VASP isn't wholly independent. "}, "run_times": ["melt and quench of 2 cells with the learned potential PET-MAD, 64 runs (167 atoms): 2,367 to 5,759 s each on 4 vCPUs (AMD EPYC, Intel Xeon).", "r²SCAN relaxation in our DFT code, 127 runs (167 atoms): 127 to 958 s each on 16 vCPUs (AMD EPYC, Intel Xeon).", "HSE06 single point in our DFT code, 4 runs (167 atoms): 510 to 1,216 s each on 16 vCPUs (AMD EPYC, Intel Xeon)."]}